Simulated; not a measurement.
{"formula": "Y6In2Al", "space_group": "P-62m", "property": "Bader charges", "method": {"name": "r²SCAN, with Bader's analysis of the density", "program": "our DFT code", "known_error": "In our tests on over 100 crystals, our DFT code's and VASP's mean charges of an element differed by 0.01 e in the median, and by about 0.3 e at most, in perchlorates, where our DFT code's match a calculation with all the electrons."}, "notes": ["Sites are numbered by element in the order of the structure's list, and are given only where an element's atoms differ by 0.05 e or more.", "A Bader charge is not an oxidation state: in a salt it's usually smaller, and in an alloy it also counts how the atoms share the space.", "Our own script averages the atoms' charges, and gives any maximum of the density on a bond between two like atoms of a non-metal or metalloid to those atoms.", "Electrons between the atoms, as in an electride, count as an atom's unless the density has a maximum there.", "The remaining notes are on the crystal's structure and ground state.", "r²SCAN can give a metal moments that are too large, or that the real one lacks, and can choose the wrong order."], "structure": {"cell": {"a": 8.633, "c": 4.038}, "sites": [["Y", "3f", 0.259, 0, 0], ["Y", "3g", 0.6033, 0, 0.5], ["In", "2c", "1/3", "2/3", 0], ["Al", "1b", 0, 0, 0.5]], "relaxed_in": "r²SCAN", "starting_structure": "a calculated one from the Alexandria database"}, "values": {"mean_charges_e": {"Y": 1.22, "In": -2.33, "Al": -2.67}, "charges_of_unlike_sites_e": {"Y1": 1.16, "Y2": 1.28}, "mean_basin_volumes_Å3": {"Y": 21.6, "In": 44.8, "Al": 41.2}}, "ground_state": {"method": "r²SCAN", "program": "our DFT code", "energy_above_hull_meV_per_atom": 8, "magnetic_order": "ferromagnetic"}, "run_times": {"this_property": ["Our DFT code, r²SCAN single point with Bader charges (9 atoms, 432 k-points, spin-polarised): 1.7 min on 4 vCPUs (AMD EPYC)."]}}